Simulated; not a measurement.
{"formula": "LaMgPd2Al", "space_group": "P4/nmm", "property": "relaxed structure and formation energy", "method": {"name": "r²SCAN", "program": "dft", "known_error": "On alloys and other crystals with few anions or none in our tests, it missed measured formation enthalpies by 0.05 eV per atom and volumes by 1.5% on average. Its competing phases and elements may have used one too. Put on one zero, their energies agreed within 0.13 meV per atom in nine of ten, but about one magnetic run in fifty ended in another state."}, "notes": ["A learned potential took the relaxation's first steps, and DFT finished it. No distortion of lower symmetry was looked for, except any that an order of spins or orbitals brings, so the crystal may be unstable against one.", "The hull is built from a list of measured and predicted phases of these elements, in the same method. Most of those were relaxed by a learned potential and then loosely by DFT, which in a few left the potential's cell as it was.", "In our tests the cohesive energies of 22 transition metals missed by 0.4 eV per atom on average, and a compound carries its elements' errors in proportion.", "The states at the Fermi level are averaged over about 0.1 eV.", "A label such as Pd1 counts that element's sites, in the structure's order.", "Our list of phases has no other structure of this formula, so none was compared."], "values": {"formation_energy_eV_per_atom": -0.777, "energy_above_hull_meV_per_atom": 18, "cohesive_energy_eV_per_atom": 4.26, "band_gap_eV": 0.0, "states_at_fermi_level_per_eV_per_atom": 0.59, "unenhanced_sommerfeld_coefficient_mJ_per_K2_per_mol_of_atoms": 1.39, "density_g_per_cm3": 6.45, "volume_Å3_per_atom": 20.76, "magnetic_order": "none", "dimensions_of_bonding": 3, "is_polar": false, "nearest_neighbours_Å": {"Pd–Al": 2.51, "Mg–Pd": 2.75, "La–Pd": 3.31}, "neighbours": {"La": "8 Pd (4 at 3.31 and 4 at 3.37 Å), 4 Al at 3.35 Å and 4 Mg at 3.63 Å", "Mg": "4 Pd at 2.75 Å, 4 Mg at 3.08 Å and 4 La at 3.63 Å [distorted cuboctahedron]", "Pd1": "4 Al at 2.51 Å, 4 Pd at 3.08 Å and 4 La at 3.37 Å [distorted cuboctahedron]", "Pd2": "1 Al at 2.55 Å, 4 Mg at 2.75 Å and 4 La at 3.31 Å", "Al": "5 Pd (4 at 2.51 and 1 at 2.55 Å) and 4 La at 3.35 Å"}, "shortest_distances_of_other_pairs_Å": {"Al–Al": 3.95}, "lowest_mixture_of_other_formulas": [{"formula": "La3Pd4Al4", "space_group": "Immm", "share_of_atoms": 0.55, "formation_energy_eV_per_atom": -0.875, "structure_is_from": "Alexandria"}, {"formula": "MgPd", "space_group": "Pm-3m", "share_of_atoms": 0.3, "formation_energy_eV_per_atom": -0.717, "structure_is_from": "the Materials Project"}, {"formula": "LaMgPd", "space_group": "P-62m", "share_of_atoms": 0.15, "formation_energy_eV_per_atom": -0.659, "structure_is_from": "the Materials Project"}], "energy_above_that_mixture_meV_per_atom": 18}, "structure": {"origin_choice": 2, "cell": {"a": 4.355, "c": 10.945}, "sites": [["La", "2c", 0.25, 0.25, 0.2656], ["Mg", "2a", 0.75, 0.25, 0], ["Pd", "2b", 0.75, 0.25, 0.5], ["Pd", "2c", 0.25, 0.25, 0.8464], ["Al", "2c", 0.25, 0.25, 0.6132]], "relaxed_in": "r²SCAN", "before_relaxation": {"source": "a calculated one, made by putting other elements into a structure from the Materials Project or the Crystallography Open Database and relaxing it with the learned potential PET-OMat", "space_group": "P4/nmm", "origin_choice": 2, "cell": {"a": 4.389, "c": 10.922}, "sites": [["La", "2c", 0.25, 0.25, 0.2678], ["Mg", "2a", 0.75, 0.25, 0], ["Pd", "2b", 0.75, 0.25, 0.5], ["Pd", "2c", 0.25, 0.25, 0.8457], ["Al", "2c", 0.25, 0.25, 0.614]]}}, "notes_on_the_results": {"notes": ["The formation energy is relative to double hcp La, hcp Mg, fcc Pd (ferromagnetic in r²SCAN, unlike the real metal; the moments lower that metal by about 10 meV per Pd atom) and fcc Al.", "No lower state came from starting with parallel or opposed spins."]}, "run_times": {"relaxation_and_ground_state": ["The learned potential PET-MAD, first guess at the structure, which DFT may not use (10 atoms): 11 s on 4 vCPUs (Intel Xeon).", "r²SCAN single point, 9 runs: from 10 s (10 atoms, 144 k-points, light settings) to 39 s (20 atoms, 72 k-points, spin-polarised, light settings) on 4 vCPUs (AMD EPYC), summing to 3.2 min.", "r²SCAN single point, 2 runs (20 atoms, 72 k-points, spin-polarised, light settings): 15 to 18 s each on 16 vCPUs (AMD EPYC).", "r²SCAN relaxation (10 atoms, 196 k-points, 6 steps): 11 s on 16 vCPUs (AMD EPYC).", "r²SCAN single point with band energies (10 atoms, 256 k-points, bands at 121 k-points): 12 s on 16 vCPUs (AMD EPYC).", "Together these used 28 vCPU-minutes."]}}